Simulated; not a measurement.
{"formula": "ZrAu2Al2", "space_group": "P4/nmm", "property": "Bader charges", "method": {"name": "r²SCAN, with Bader's analysis of the density", "program": "our DFT code", "known_error": "In our tests on over 100 crystals, our DFT code's and VASP's mean charges of an element differed by 0.01 e in the median, and by about 0.3 e at most, in perchlorates, where our DFT code's match a calculation with all the electrons."}, "notes": ["Sites are numbered by element in the order of the structure's list, and are given only where an element's atoms differ by 0.05 e or more.", "A Bader charge is not an oxidation state: in a salt it's usually smaller, and in an alloy it also counts how the atoms share the space.", "Our own script averages the atoms' charges, and gives any maximum of the density on a bond between two like atoms of a non-metal or metalloid to those atoms.", "Electrons between the atoms, as in an electride, count as an atom's unless the density has a maximum there.", "The values leave out spin–orbit coupling."], "structure": {"origin_choice": 2, "cell": {"a": 4.102, "c": 10.784}, "sites": [["Zr", "2c", 0.25, 0.25, 0.2448], ["Au", "2a", 0.75, 0.25, 0], ["Au", "2c", 0.25, 0.25, 0.6395], ["Al", "2b", 0.75, 0.25, 0.5], ["Al", "2c", 0.25, 0.25, 0.8612]], "relaxed_in": "r²SCAN", "starting_structure": "a calculated one from the Alexandria database"}, "values": {"mean_charges_e": {"Zr": 1.61, "Au": -2.6, "Al": 1.79}, "charges_of_unlike_sites_e": {"Au1": -1.81, "Au2": -3.39, "Al1": 1.86, "Al2": 1.73}, "mean_basin_volumes_Å3": {"Zr": 16.6, "Au": 29.8, "Al": 7.3}}, "ground_state": {"method": "r²SCAN", "program": "our DFT code", "energy_above_hull_meV_per_atom": 53, "magnetic_order": "none"}, "run_times": {"this_property": ["Our DFT code, r²SCAN single point with Bader charges (10 atoms, 486 k-points): 29 s on 4 vCPUs (AMD EPYC)."]}}